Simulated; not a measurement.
{"formula": "CaAs", "space_group": "P-62m", "property": "point defect", "of": {"defect": "Sn on As's site", "site": ["As", "4h", "1/3", "2/3", 0.2171]}, "method": {"name": "r²SCAN+rVV10 supercell at one k-point, searched from several starting structures in PBEsol, corrected for its size, and set against HSE06's band edges", "program": "VASP 6.6.1, with our DFT code for the band edges and the permittivity, and pydefect 0.10.1 for the correction", "known_error": "Twenty-four acceptors' levels were 0.26 eV from measured ones on average, and mostly too deep; formation energies were 0.5 eV off for Schottky and Frenkel pairs, nearly all in halides, and a like calculation of neutral oxygen vacancies was 0.8 eV off; those tests had no host whose gap r²SCAN closes."}, "caution": "Some of these results are doubtful; see the notes after them.", "structure": {"cell": {"a": 7.831, "c": 5.884}, "sites": [["Ca", "3f", 0.3156, 0, 0], ["Ca", "3g", 0.6496, 0, 0.5], ["As", "2e", 0, 0, 0.2879], ["As", "4h", "1/3", "2/3", 0.2171]], "relaxed_in": "r²SCAN+rVV10", "starting_structure": "a measured one from the Crystallography Open Database"}, "values": {"host_band_gap_eV": 0.39, "stable_charges": [1, 0], "further_charges_may_be_stable": true, "transition_levels": [{"charges": "+1/0", "above_valence_band_eV": 0.11, "below_conduction_band_eV": 0.28}], "formation_energy_with_fermi_level_at_valence_band_top_eV": {"+2": 2.03, "+1": 1.56, "0": 1.67, "-1": 2.12}, "formation_energy_with_fermi_level_in_mid_gap_eV": 1.67, "growth_for_these_energies": {"favours_the_defect": "most", "chemical_potentials_from_elements_at_0_K_eV": {"Sn": -0.08, "As": -0.63}, "in_equilibrium_with": ["solid Ca₅As₄ (structure by analogy)", "solid Ca₅Sn₂As₆ from the Materials Project"]}, "unpaired_electrons": {"+1": 2, "0": 1}}, "ground_state": {"method": "r²SCAN+rVV10", "program": "our DFT code", "energy_above_hull_meV_per_atom": 0, "magnetic_order": "none"}, "notes_on_the_results": {"notes": ["Charges from +3 to −1 were calculated, in a supercell of 48 atoms whose images lie 9.8 Å apart. There, at one mean-value k-point, away from Γ, VASP relaxed 15 defect structures with PBEsol, and then, with r²SCAN+rVV10, the best at each charge that the defect held. A relaxation stops, often at its first step in the second functional, once it is predicted to gain under 4 meV more in the first or 8 meV in the second, and that gain is counted. One that runs out of steps may have up to 50 meV left. The size correction (after Kumagai and Oba) uses a static permittivity of 9.9 to 18.8 by axis. That permittivity may not be converged. Of two sites it is on the one that is lowest at a charge of −1, by 0.05 eV in PBEsol. Its other charges were started only there, and on another site its levels may differ.", "Aligned by the mean electrostatic potential, HSE06's valence-band top lies 0.15 eV below r²SCAN+rVV10's, and its conduction-band bottom 0.18 eV above r²SCAN+rVV10's, whose gap is 0.06 eV with the supercell's settings. Unless it is said below, a deep level stays put while those edges move, so its depth changes by that edge's shift.", "No negative state was found to be stable in the gap (though the crossing (0/−1) lies only 0.07 eV inside the conduction band).", "At a charge of 0, with one unpaired electron and 38% of the atoms' spin on one Sn, it has 1 As at 2.62 Å and 6 Ca at 3.07 to 3.13 Å, where As had 1 As at 2.56 Å and 6 Ca at 2.97 to 3.04 Å. At a charge of +1, with two unpaired electrons and 35% of the atoms' spin on one Sn, it has 1 As at 2.59 Å and 6 Ca at 3.11 to 3.16 Å, where As had 1 As at 2.56 Å and 6 Ca at 2.97 to 3.04 Å.", "These numbers aren't settled, and are only for information. With the Fermi level at the valence-band top, the formation energy came out at 2.60 eV at a charge of +3.", "At a charge of +2, where it isn't stable, the last carriers may be the band's own, which only so small a cell holds near the defect. The level (+1/0) lies inside r²SCAN's own valence band, and would leave the gap if it moved with that edge to HSE06's. The level (+1/0) lies so near the valence-band top that the charge +1 may not be stable. By a count of its electrons this Sn is a single acceptor, with a closed shell at a charge of −1. That misses being stable by no more than this method can err, so it may well be stable. Each charge's spin was chosen at a k-point that splits degenerate levels, and in PBEsol unless another came close there, so a higher one may be the true one. Only the nearest neighbours are listed, so longer bonds may be left out.", "The remaining notes are on the crystal's structure and ground state.", "Learned potentials relaxed some other structures of this formula and put them higher, and DFT didn't calculate them, so one may still be lower.", "In r²SCAN+rVV10, a gap as narrow as this crystal's is often half the real one, or less."]}, "run_times": {"this_property": ["Our DFT code, r²SCAN single point, 2 runs (12 atoms): 14 s (36 k-points) and 25 s (441 k-points) on 4 vCPUs (AMD EPYC).", "Our DFT code, r²SCAN single point with band energies (12 atoms, 96 k-points, bands at 65 k-points): 18 s on 16 vCPUs (AMD EPYC).", "Our DFT code, r²SCAN single point with band energies, 2 runs (12 atoms, 96 k-points): 14 s (bands at 6 k-points) and 22 s (bands at 12 k-points) on 4 vCPUs (AMD EPYC).", "Our DFT code, HSE06 single point with band energies (12 atoms, 80 k-points, bands at 2 k-points): 1.9 min on 16 vCPUs (Intel Xeon).", "Our DFT code, r²SCAN single point with band energies (12 atoms, 80 k-points, bands at 4 k-points): 22 s on 4 vCPUs (Intel Xeon).", "Our DFT code, r²SCAN DFPT Γ-point phonons, permittivity and Born charges with their ground state (12 atoms, 96 k-points, 1,400-point k-mesh for the density and further k-points of its own for the field's response): 6.0 min on 16 vCPUs (Intel Xeon).", "pydefect, finite-size charge corrections, 17 runs: 2 to 4 s each on 4 vCPUs (AMD EPYC), summing to 39 s.", "Its runs, timed or not, include those on the perfect crystal, and any on an element, but not those behind its hull of competing phases."]}}